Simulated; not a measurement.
{"formula": "SrY2GeN4", "space_group": "Cmcm", "property": "refractive index and optical absorption", "method": {"name": "r²SCAN by independent particles, moved to HSE06's gap, without excitons, local fields, phonons or spin–orbit coupling", "program": "dft", "known_error": "In our tests on 54 crystals with direct gaps over 1.2 eV, it missed the refractive index measured below the gap by 3% on average, while Abbe numbers were about a quarter too high, and absorption near the edge was often only half the measured."}, "notes": ["The onsets share the error of HSE06's gap. In our tests on 150 semiconductors to which it gave 1 to 4 eV, HSE06 missed the measured gap by 0.3 eV on average, and was up to about 1 eV too narrow in ionic ones.", "Coordinates of k are in the reciprocal axes of the conventional cell.", "The remaining notes are on the crystal's structure and ground state.", "The gap in r²SCAN is typically 20 to 30% too narrow, by our tests."], "values": {"refractive_index_at_long_wavelengths": 2.42, "electronic_permittivity": 5.87, "refractive_index_at_589_nm": 2.57, "refractive_index_at_589_nm_by_polarisation": {"along a": 2.61, "along b": 2.59, "along c": 2.5}, "birefringence_at_long_wavelengths": 0.081, "birefringence_at_589_nm": 0.115, "abbe_number": null, "onset_of_direct_absorption_at_1_per_μm_eV": 2.6, "onset_above_band_gap_eV": 0.49, "onset_of_direct_absorption_at_10_per_μm_eV": 3.38, "direct_absorption_at_589_nm_per_μm": 0, "efficiency_of_an_ideal_solar_cell_0.5_μm_thick_by_direct_absorption_percent": 9.8}, "structure": {"cell": {"a": 3.396, "b": 11.894, "c": 11.767}, "sites": [["Sr", "4c", 0, 0.095, 0.25], ["Y", "8f", 0, 0.3698, 0.0391], ["Ge", "4c", 0, 0.8237, 0.25], ["N", "4a", 0, 0, 0], ["N", "4c", 0, 0.4149, 0.25], ["N", "8f", 0, 0.2606, 0.621]], "relaxed_in": "r²SCAN", "starting_structure": "a calculated one from the Alexandria database"}, "ground_state": {"method": "r²SCAN", "program": "dft", "energy_above_hull_meV_per_atom": 68, "magnetic_order": "none"}, "notes_on_the_results": {"notes": ["Every transition is moved up by 0.72 eV, which makes the least direct gap 2.21 eV, as in HSE06. The band gap in HSE06 is 2.11 eV, and without phonons nothing is absorbed between the two.", "The transition across r²SCAN's least direct gap, at the zone-boundary point k = (0, 1, 0), is forbidden or nearly so: its Kane energy 2|p|²/m is under 0.01 eV. The first transition at that point whose mean Kane energy is 1 eV or more lies 1.15 eV higher.", "Direct absorption that is under 1 per μm, but can still matter in a thick piece, begins at the least direct gap of 2.21 eV.", "Some polarisation reaches 1 per μm at 2.45 eV, and at 2.61 eV all of them do, a spread of 0.17 eV. By axis, it is first reached at 2.45 eV along a, 2.60 eV along b and 2.61 eV along c.", "Up to 9 eV, the mean ε₂, smoothed by 0.1 eV, has peaks of 5.6 at 5.2 eV and 6.9 at 7.4 eV.", "The mean index rises by 0.1593 from 656 to 486 nm, for an Abbe number of 9.8, which doesn't count, since the crystal absorbs at or near those wavelengths.", "Sunlight (AM1.5G) offers 12.3 mA/cm² above the band gap of 2.11 eV, of which a film 500 nm thick on a mirror, with no reflection at its front, absorbs 5.9 by direct transitions. With only the radiative loss of a perfect absorber with that gap, a film's efficiency would be 9.8%."]}, "run_times": {"this_property": ["HSE06 single point (16 atoms, 96 k-points): 26 s on 16 vCPUs (AMD EPYC).", "r²SCAN single point with independent-particle optics (16 atoms, 80 k-points, 40-point k-mesh for the optics, 147 bands, k·p interpolation between the k-points): 1.9 min on 4 vCPUs (AMD EPYC).", "r²SCAN single point with independent-particle optics (16 atoms, 80 k-points, 1 k-point for the optics, 52 empty bands): 21 s on 4 vCPUs (AMD EPYC).", "Together these used 16 vCPU-minutes."]}}